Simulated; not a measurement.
{"formula": "BaSbBr", "space_group": "P2_1/m", "property": "relaxed structure and formation energy", "method": {"name": "r²SCAN+rVV10", "program": "dft"}, "notes": ["A learned potential took the relaxation's first steps, and DFT finished it. No distortion of lower symmetry was looked for, except any that an order of spins or orbitals brings, so the crystal may be unstable against one.", "The values with spin–orbit coupling rest on a further run, with no atom moved. All the others leave it out.", "The hull is built from a list of measured and predicted phases of these elements, in the same method. Most of those were relaxed by a learned potential and then loosely by DFT, which in a few left the potential's cell as it was.", "The formation energy is relative to bcc Ba, rhombohedral Sb and solid Br₂.", "Our list of phases has no other structure of this formula, so none was compared.", "Its two gaps alone don't show whether spin–orbit coupling has inverted the bands."], "caution": "Some of these results are doubtful; see the notes after them.", "values": {"formation_energy_eV_per_atom": -1.763, "energy_above_hull_meV_per_atom": 0, "cohesive_energy_eV_per_atom": 3.93, "band_gap_eV": 0.0, "states_at_fermi_level_per_eV_per_atom": 0.005, "unenhanced_sommerfeld_coefficient_mJ_per_K2_per_mol_of_atoms": 0.012, "density_g_per_cm3": 5.55, "volume_Å3_per_atom": 33.8, "magnetic_order": "none", "formation_energy_with_spin_orbit_eV_per_atom": -1.762, "band_gap_with_spin_orbit_eV": 0.13, "dimensions_of_bonding": 3, "is_polar": false, "nearest_neighbours_Å": {"Sb–Sb": 2.93, "Ba–Br": 3.34}, "neighbours": {"Ba": "5 Br (2 at 3.34, 2 at 3.36 and 1 at 3.39 Å) and 4 Sb (1 at 3.53, 2 at 3.60 and 1 at 3.61 Å)", "Sb": "4 Sb (2 at 2.93 and 2 at 3.47 Å, the nearest two 98° apart) and 4 Ba (1 at 3.53, 2 at 3.60 and 1 at 3.61 Å)", "Br": "5 Ba (2 at 3.34, 2 at 3.36 and 1 at 3.39 Å) [BrBa₅ square pyramid]"}, "lowest_mixture_of_other_formulas": [{"formula": "BaBr2", "space_group": "Pnma", "share_of_atoms": 0.5, "formation_energy_eV_per_atom": -2.556, "structure_is_from": "the Materials Project"}, {"formula": "BaSb2", "space_group": "P2_1/m", "share_of_atoms": 0.5, "formation_energy_eV_per_atom": -0.903, "structure_is_from": "the Materials Project"}], "energy_above_that_mixture_meV_per_atom": -33}, "structure": {"cell": {"a": 4.576, "b": 4.437, "c": 9.991, "beta": 91.29}, "sites": [["Ba", "2e", 0.2369, 0.25, 0.2785], ["Sb", "2e", 0.7094, 0.25, 0.004], ["Br", "2e", 0.2563, 0.25, 0.6182]], "relaxed_in": "r²SCAN+rVV10", "before_relaxation": {"source": "a calculated one from the Alexandria database", "space_group": "P2_1/m", "cell": {"a": 4.606, "b": 4.503, "c": 10.196, "beta": 91}, "sites": [["Ba", "2e", 0.24, 0.25, 0.2766], ["Sb", "2e", 0.712, 0.25, 0.0031], ["Br", "2e", 0.2544, 0.25, 0.6192]]}}, "notes_on_the_results": {"notes": ["The states at the Fermi level are averaged over about 0.1 eV. The mesh of k-points doesn't resolve so few, so they and the Sommerfeld coefficient are only rough.", "Through its 5 Br, Ba shares edges with 8 Ba, and corners with 4 Ba (Ba–Br–Ba 144°). That count leaves out Sb.", "The relaxed crystal is itself among the listed phases, one from Alexandria.", "No moments survive from a start with parallel spins.", "It has no gap, as the valence and conduction bands overlap, by at least 0.04 eV.", "Its bands, in r²SCAN+rVV10, touch or overlap only slightly, and that functional can close a real gap."], "on_the_method": {"known_error": "On compounds with a large volume per atom in our tests, it missed measured formation enthalpies by 0.06 eV per atom and volumes by 1.7% on average. Its competing phases and elements may have used any of our builds. Put on one zero, their energies agreed within 0.13 meV per atom in nine of ten, but about one magnetic run in fifty ended in another state."}}, "run_times": {"relaxation_and_ground_state": ["The learned potential PET-MAD, first guess at the structure, which DFT may not use (6 atoms): 11 s on 4 vCPUs (Intel Xeon).", "r²SCAN+rVV10 single point, 2 runs (6 atoms): 7 s (196 k-points) and 20 s (50 k-points, spin-polarised) on 4 vCPUs.", "r²SCAN+rVV10 relaxation (6 atoms, 100 k-points, 6 steps): 11 s on 16 vCPUs (Intel Xeon).", "r²SCAN+rVV10 single point with band energies, 2 runs (6 atoms, 120 k-points): 11 s (bands at 190 k-points) and 13 s (bands at 1,041 k-points) on 16 vCPUs.", "r²SCAN+rVV10 single point with band energies, 5 runs (6 atoms, 120 k-points): from 9 s (bands at 59 k-points) to 20 s (bands at 45 k-points) on 4 vCPUs, summing to 70 s.", "r²SCAN+rVV10 single point with density of states (6 atoms, 96 k-points, 768-point k-mesh for the density of states): 18 s on 16 vCPUs (Intel Xeon).", "r²SCAN+rVV10+SOC single point with density of states (6 atoms, 96 k-points, 768-point k-mesh for the density of states): 38 s on 16 vCPUs (Intel Xeon).", "r²SCAN+rVV10+SOC single point with band energies, 2 runs (6 atoms, 96 k-points): 12 s (bands at 15 k-points) and 40 s (with a search for the band edges over many further k-points) on 16 vCPUs (Intel Xeon).", "Together these used 45 vCPU-minutes."]}}